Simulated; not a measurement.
{"series": "Layers of CH3CH(CH2)CH3* (CH3CH(CH2)CH3 is isobutyl, C4H9), on the faces of conductors", "what_changes": "the face", "about": "These values are gathered from the members' own records, and the series may have further members that aren't given here. A pair of members is compared in the methods that have both. The methods disagree on it if two put it in opposite orders, each by more than any stated margin, and it's otherwise too close to tell if one is within that margin. Signs are counted likewise. A percentage is null where the mean size is within the margin. Agreement between methods doesn't show that they're right.", "quantities": [{"quantity": "the rise in the mean energy of a copy from a lone one to 3 a nm², with the layer's energy taken as linear between the calculated counts, in eV", "methods_and_checks": ["Plane-wave PAW DFT. rev-vdW-DF2 made the structures and vibrations, from starts that learned potentials proposed, and r²SCAN+rVV10, optB88-vdW and RPBE are single points on those structures. optB88-vdW is close kin to rev-vdW-DF2, so their agreement shows little. RPBE has no dispersion, so it binds large fragments too weakly, to the slab and to each other. A star marks what is adsorbed. Energies are electronic, with no zero-point energy unless they say so. PET-MAD ran with D3 dispersion. Each layer is the lowest that was found with every copy whole and touching the slab, and with no atom of the slab over about 1.8 Å from its site. It has to repeat with the cell, so an order that doesn't fit is missed. Copies may not come within bonding distance, of about 1.25 single bonds, except by metal, Si or B atoms, or as bare P. Nothing here tests a layer against breaking up, or against a compound of the film. Against the 7 densest layers seen in vacuum on Ru and Rh, the mean absolute error was 0.10 of a layer (17% of the mean size) in rev-vdW-DF2, 0.14 (23%) in r²SCAN+rVV10, 0.10 (17%) in optB88-vdW and 0.08 (14%) in RPBE. Ours end where one more molecule binds by under 30 kT, partly at assumed temperatures, and Cl's and Br's were 56% and 31% too dense in rev-vdW-DF2, though slow sticking may limit the measured ones. Against 2 measured falls of binding with coverage on Ru, the mean absolute error was 0.18 eV (41% of the mean size) in rev-vdW-DF2, 0.15 (34%) in r²SCAN+rVV10, 0.18 (40%) in optB88-vdW and 0.07 (16%) in RPBE. So rev-vdW-DF2 met our pass mark (20% in the layers, and 0.2 eV and 50% in the falls). No measured case was of a large ligand, or on Mo or a compound."], "members": [{"member": "Al₃Sc(111)", "note": "Its own record lists doubts.", "rev-vdW-DF2": -0.03, "r²SCAN+rVV10": -0.02, "optB88-vdW": -0.1, "RPBE": 0.01}, {"member": "Al₃Ta(110)", "note": "Its own record lists doubts.", "rev-vdW-DF2": -0.04, "r²SCAN+rVV10": -0.04, "optB88-vdW": -0.06, "RPBE": 0.06}, {"member": "Al₃Ti(110)", "note": "Its own record lists doubts.", "rev-vdW-DF2": -0.12, "r²SCAN+rVV10": -0.12, "optB88-vdW": -0.15, "RPBE": -0.01}, {"member": "CoAl(110)", "rev-vdW-DF2": 0.01, "r²SCAN+rVV10": 0.01, "optB88-vdW": -0.03, "RPBE": 0.16}, {"member": "D0₂₃-ZrAl₃(110)", "note": "Its own record lists doubts.", "rev-vdW-DF2": -0.02, "r²SCAN+rVV10": -0.01, "optB88-vdW": -0.05, "RPBE": 0.1}, {"member": "IrAl(110)", "note": "Its own record lists doubts.", "rev-vdW-DF2": -0.09, "r²SCAN+rVV10": -0.09, "optB88-vdW": -0.12, "RPBE": 0.07}, {"member": "NiAl(100)", "rev-vdW-DF2": -0.01, "r²SCAN+rVV10": 0.01, "optB88-vdW": -0.05, "RPBE": 0.07}, {"member": "NiAl(110)", "note": "Its own record lists doubts.", "rev-vdW-DF2": -0.05, "r²SCAN+rVV10": -0.04, "optB88-vdW": -0.09, "RPBE": 0.11}, {"member": "Ni₂Al₃(10-11)", "note": "Its own record lists doubts.", "rev-vdW-DF2": 0.03, "r²SCAN+rVV10": 0.05, "optB88-vdW": -0.01, "RPBE": 0.15}, {"member": "RhAl(110)", "note": "Its own record lists doubts.", "rev-vdW-DF2": -0.07, "r²SCAN+rVV10": -0.05, "optB88-vdW": -0.1, "RPBE": 0.08}, {"member": "RuAl(100)", "rev-vdW-DF2": -0.07, "r²SCAN+rVV10": -0.08, "optB88-vdW": -0.11, "RPBE": 0.07}, {"member": "RuAl(110)", "rev-vdW-DF2": 0.03, "r²SCAN+rVV10": 0.02, "optB88-vdW": -0.01, "RPBE": 0.18}, {"member": "γ-TiAl(110)", "note": "It includes a rebuilding of the face, and so isn't only the copies' effect on each other.", "rev-vdW-DF2": -0.14, "r²SCAN+rVV10": -0.15, "optB88-vdW": -0.15, "RPBE": 0.09}, {"member": "η₂-CuAl(001)", "note": "Its own record lists doubts.", "rev-vdW-DF2": 0.05, "r²SCAN+rVV10": 0.06, "optB88-vdW": 0.01, "RPBE": 0.14}, {"member": "θ-CuAl₂(001)", "note": "It includes a rebuilding of the face, and so isn't only the copies' effect on each other.", "rev-vdW-DF2": -0.08, "r²SCAN+rVV10": -0.09, "optB88-vdW": -0.12, "RPBE": 0.07}, {"member": "θ-CuAl₂(101)", "note": "Its own record lists doubts.", "rev-vdW-DF2": -0.05, "r²SCAN+rVV10": -0.05, "optB88-vdW": -0.08, "RPBE": 0.13}], "agreement": {"margin": 0.03, "all methods but RPBE": {"on_each_member's_sign": {"agree": 9, "disagree": 0, "too_close_to_tell": 7}, "on_each_pair's_order": {"agree": 71, "disagree": 0, "too_close_to_tell": 49}}, "all methods": {"on_each_member's_sign": {"agree": 0, "disagree": 10, "too_close_to_tell": 6}, "on_each_pair's_order": {"agree": 47, "disagree": 8, "too_close_to_tell": 65}}, "r²SCAN+rVV10 against rev-vdW-DF2": {"on_each_member's_sign": {"agree": 10, "disagree": 0, "too_close_to_tell": 6}, "on_each_pair's_order": {"agree": 79, "disagree": 0, "too_close_to_tell": 41}, "mean_difference": 0.00375, "mean_absolute_difference_as_percent_of_the_mean_size": 15.7, "mean_absolute_difference_in_changes_between_members_as_percent_of_their_mean_size": 19.6}, "optB88-vdW against rev-vdW-DF2": {"on_each_member's_sign": {"agree": 9, "disagree": 0, "too_close_to_tell": 7}, "on_each_pair's_order": {"agree": 74, "disagree": 0, "too_close_to_tell": 46}, "mean_difference": -0.0356, "mean_absolute_difference_as_percent_of_the_mean_size": 64.0, "mean_absolute_difference_in_changes_between_members_as_percent_of_their_mean_size": 19.7}, "RPBE against rev-vdW-DF2": {"on_each_member's_sign": {"agree": 1, "disagree": 8, "too_close_to_tell": 7}, "on_each_pair's_order": {"agree": 53, "disagree": 7, "too_close_to_tell": 60}, "mean_difference": 0.133, "mean_absolute_difference_as_percent_of_the_mean_size": 239.3, "mean_absolute_difference_in_changes_between_members_as_percent_of_their_mean_size": 78.1}}}]}